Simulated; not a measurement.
{"formula": "MgSO4·11H2O", "space_group": "P-1", "property": "Bader charges", "method": {"name": "r²SCAN+rVV10, with Bader's analysis of the density", "program": "our DFT code", "known_error": "In our tests on over 100 crystals, our DFT code's and VASP's mean charges of an element differed by 0.01 e in the median, and by about 0.3 e at most, in perchlorates, where our DFT code's match a calculation with all the electrons."}, "notes": ["Sites are numbered by element in the order of the structure's list, and are given only where an element's atoms differ by 0.05 e or more.", "A Bader charge is not an oxidation state: in a salt it's usually smaller, and in an alloy it also counts how the atoms share the space.", "Our own script averages the atoms' charges, and gives any maximum of the density on a bond between two like atoms of a non-metal or metalloid to those atoms.", "The remaining notes are on the crystal's structure and ground state.", "In a crystal of molecules, the gap in r²SCAN+rVV10 was typically 35 to 45% narrower than by G₀W₀ in our tests."], "structure": {"cell": {"a": 6.698, "b": 6.621, "c": 17.23, "alpha": 88.94, "beta": 89.66, "gamma": 62.07}, "sites": [["Mg", "1a", 0, 0, 0], ["Mg", "1b", 0, 0, 0.5], ["H", "2i", 0.0311, 0.5898, 0.2162], ["H", "2i", 0.0401, 0.0389, 0.6566], ["H", "2i", 0.0666, 0.7432, 0.7404], ["H", "2i", 0.0811, 0.91, 0.8426], ["H", "2i", 0.1224, 0.5833, 0.5708], ["H", "2i", 0.1299, 0.1909, 0.6124], ["H", "2i", 0.141, 0.2801, 0.4251], ["H", "2i", 0.1641, 0.0326, 0.2606], ["H", "2i", 0.2057, 0.6664, 0.1021], ["H", "2i", 0.2204, 0.2563, 0.974], ["H", "2i", 0.2381, 0.5659, 0.9209], ["H", "2i", 0.2639, 0.5874, 0.2318], ["H", "2i", 0.286, 0.1455, 0.0576], ["H", "2i", 0.283, 0.4001, 0.8541], ["H", "2i", 0.3044, 0.8735, 0.8841], ["H", "2i", 0.3401, 0.2992, 0.1582], ["H", "2i", 0.4065, 0.6855, 0.0633], ["H", "2i", 0.4015, 0.3806, 0.357], ["H", "2i", 0.4383, 0.8101, 0.5398], ["H", "2i", 0.4298, 0.1362, 0.3427], ["H", "2i", 0.4479, 0.7722, 0.4504], ["H", "2i", 0.4645, 0.0419, 0.1808], ["S", "2i", 0.4044, 0.3149, 0.7001], ["O", "2i", 0.001, 0.0909, 0.254], ["O", "2i", 0.0071, 0.2772, 0.4472], ["O", "2i", 0.0337, 0.1181, 0.6075], ["O", "2i", 0.1551, 0.8813, 0.8938], ["O", "2i", 0.1727, 0.5646, 0.1917], ["O", "2i", 0.1865, 0.1674, 0.0132], ["O", "2i", 0.208, 0.4339, 0.7528], ["O", "2i", 0.2513, 0.7134, 0.0536], ["O", "2i", 0.3089, 0.4029, 0.9098], ["O", "2i", 0.3235, 0.3158, 0.6204], ["O", "2i", 0.3446, 0.826, 0.4941], ["O", "2i", 0.3862, 0.2546, 0.3818], ["O", "2i", 0.441, 0.147, 0.1369], ["O", "2i", 0.4535, 0.5705, 0.2987], ["O", "2i", 0.4616, 0.9264, 0.272]], "relaxed_in": "r²SCAN+rVV10", "starting_structure": "a calculated one from the Materials Project"}, "values": {"mean_charges_e": {"Mg": 1.78, "H": 0.64, "S": 4.08, "O": -1.32}, "charges_of_unlike_sites_e": {"O1": -1.25, "O2": -1.31, "O3": -1.3, "O4": -1.33, "O5": -1.27, "O6": -1.33, "O7": -1.43, "O8": -1.32, "O9": -1.24, "O10": -1.42, "O11": -1.31, "O12": -1.25, "O13": -1.26, "O14": -1.43, "O15": -1.43}, "mean_basin_volumes_Å3": {"Mg": 4.6, "H": 1.8, "S": 3.6, "O": 18.9}}, "ground_state": {"method": "r²SCAN+rVV10", "program": "our DFT code", "energy_above_hull_meV_per_atom": 2, "magnetic_order": "none"}, "run_times": {"this_property": ["Our DFT code, r²SCAN+rVV10 single point with Bader charges (78 atoms, 72 k-points): 78 s on 16 vCPUs (Intel Xeon)."]}}